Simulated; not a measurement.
{"formula": "AgNiF3", "space_group": "R-3", "property": "effective masses", "method": {"name": "r²SCAN+U without spin–orbit coupling or phonons, as the bare bands' conductivity masses, averaged over each edge's carriers at 300 K", "program": "The DFT code and BoltzTraP2 26.3.1"}, "notes": ["A carrier's mass is the harmonic mean over directions.", "The distance to the next band is the least at one k-point, among the states within 0.1 eV of the edge.", "A density-of-states mass is that of one band with both spins which would hold as many carriers.", "Spin–orbit coupling splits a degenerate valence top, and can make the holes' density-of-states mass lighter.", "The moments are held in their order, which a real crystal may have lost at 300 K. Another order, even of nearly the same energy, can halve or double a heavy mass.", "These masses can depend strongly on the U, and with the same U two codes differed by a quarter in one of our tests. Real carriers in such a crystal may hop as small polarons, which are left out.", "The remaining notes are on the crystal's structure and ground state.", "In our tests on five chlorides and bromides, the gap in r²SCAN with a U was up to 1.5 eV too narrow. We have tested no fluoride, whose gap may be several eV too narrow.", "r²SCAN+U can choose the wrong magnetic order, or give one to a crystal that really has none."], "caution": "Some of these results are doubtful; see the notes after them.", "values": {"electron_mass_mₑ": 0.53, "electron_masses_by_direction_mₑ": {"in the ab plane": 0.55, "along c": 0.49}, "electron_density_of_states_mass_mₑ": 0.34, "effective_density_of_conduction_states_at_300_K_per_cm3": 4.9e+18, "conduction_bottom_at": "Γ", "distance_to_the_next_conduction_band_of_its_spin_eV": 2.26, "distance_to_the_conduction_bottom_of_the_other_spin_eV": 0.09, "hole_mass_mₑ": 4.2, "hole_masses_by_direction_mₑ": {"in the ab plane": 5.7, "along c": 2.8}, "hole_density_of_states_mass_mₑ": 6.4, "effective_density_of_valence_states_at_300_K_per_cm3": 4e+20, "valence_top_at": "Γ", "distance_to_the_next_valence_band_of_its_spin_eV": 0.0, "distance_to_the_valence_top_of_the_other_spin_eV": 0.18}, "structure": {"cell": {"a": 5.28, "c": 16.727}, "sites": [["Ag", "6c", 0, 0, 0.1477], ["Ni", "6c", 0, 0, 0.3371], ["F", "18f", 0.0072, 0.3762, 0.9328]], "relaxed_in": "r²SCAN+U (U = 2.4 eV on Ni)", "starting_structure": "a calculated one from the Alexandria database"}, "ground_state": {"method": "r²SCAN+U", "program": "dft", "energy_above_hull_meV_per_atom": 39, "magnetic_order": "ferromagnetic", "kind_of_order_is_decided_in_this_method": false}, "notes_on_the_results": {"notes": ["Two bands of one spin meet at the valence top, to within 5 meV.", "The gap of these bands, 2.03 eV, is well under HSE06's, 3.50, but HSE06 can overstate the gaps of such compounds, so either may be the nearer.", "The remaining notes are on the crystal's structure and ground state.", "The crystal lies 39 meV per atom above another structure of this formula, one from our own calculations in space group Pnma.", "The magnetic order is undecided, since the lowest states are too close to rank with confidence.", "The gap depends on the order: in r²SCAN+U and on the same k-points, another state, with opposed spins and no net moment, has a gap that is 0.14 eV wider."], "on_the_method": {"known_error": "We have no test on magnets or on bands as narrow as its holes', whose masses depend strongly on the functional and the U, and whose real carriers often hop as small polarons."}}, "run_times": {"this_property": ["r²SCAN+U single point with band energies, 5 runs (10 atoms, 392 k-points, spin-polarised): from 12 s (bands at 74 k-points) to 24 s (bands at 320 k-points) on 16 vCPUs (AMD EPYC), summing to 88 s.", "BoltzTraP2, band interpolation and Boltzmann transport (10 atoms, 10 bands, 479 irreducible k-points): 11 s on 4 vCPUs (AMD EPYC).", "Together these used 24 vCPU-minutes."]}}